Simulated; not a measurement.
{"formula": "Y3Ni8In", "space_group": "R3m", "property": "Bader charges", "method": {"name": "r²SCAN, with Bader's analysis of the density", "program": "our DFT code", "known_error": "In our tests on over 100 crystals, our DFT code's and VASP's mean charges of an element differed by 0.01 e in the median, and by about 0.3 e at most, in perchlorates, where our DFT code's match a calculation with all the electrons."}, "notes": ["Sites are numbered by element in the order of the structure's list, and are given only where an element's atoms differ by 0.05 e or more.", "A Bader charge is not an oxidation state: in a salt it's usually smaller, and in an alloy it also counts how the atoms share the space.", "Our own script averages the atoms' charges, and gives any maximum of the density on a bond between two like atoms of a non-metal or metalloid to those atoms.", "Electrons between the atoms, as in an electride, count as an atom's unless the density has a maximum there."], "structure": {"cell": {"a": 4.987, "c": 24.52}, "sites": [["Y", "3a", 0, 0, 0], ["Y", "3a", 0, 0, 0.1272], ["Y", "3a", 0, 0, 0.5084], ["Ni", "3a", 0, 0, 0.3156], ["Ni", "3a", 0, 0, 0.8156], ["Ni", "9b", 0.1674, 0.8326, 0.3989], ["Ni", "9b", 0.1678, 0.8322, 0.8997], ["In", "3a", 0, 0, 0.631]], "relaxed_in": "r²SCAN", "starting_structure": "a calculated one from the Alexandria database"}, "values": {"mean_charges_e": {"Y": 1.53, "Ni": -0.59, "In": 0.16}, "charges_of_unlike_sites_e": {"Ni1": -0.47, "Ni2": -0.7, "Ni3": -0.63, "Ni4": -0.56}, "mean_basin_volumes_Å3": {"Y": 14.1, "Ni": 14.4, "In": 18.2}}, "ground_state": {"method": "r²SCAN", "program": "our DFT code", "energy_above_hull_meV_per_atom": 26, "magnetic_order": "none"}, "run_times": {"this_property": ["Our DFT code, r²SCAN single point with Bader charges (12 atoms, 500 k-points): 69 s on 4 vCPUs (Intel Xeon)."]}}